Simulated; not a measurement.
{"formula": "CaMgMnF6", "space_group": "P-31c", "property": "refractive index and optical absorption", "method": {"name": "r²SCAN+U by independent particles, moved to HSE06's gap, without excitons, local fields, phonons or spin–orbit coupling", "program": "dft", "known_error": "We have no test on magnets, and in our tests on 54 other crystals with direct gaps over 1.2 eV, it missed the refractive index measured below the gap by 3% on average."}, "notes": ["In a magnet one shift for all transitions is crude, and those within an ion's own shell, which colour many such crystals, are missing.", "The onsets share the error of HSE06's gap. We have no test on such salts of divalent manganese, and in our tests on ten ionic halides without moments, to which it gave 4 to 6 eV, HSE06 was 1.1 to 2.6 eV narrower than the measured band gap.", "The remaining notes are on the crystal's structure and ground state.", "In our tests on five chlorides and bromides, the gap in r²SCAN with a U was up to 1.5 eV too narrow. We have tested no fluoride, whose gap may be several eV too narrow.", "r²SCAN+U can choose the wrong magnetic order, or give one to a crystal that really has none."], "caution": "The crystal's structure or ground state is in some doubt; see the notes after the results.", "structure": {"cell": {"a": 5.465, "c": 8.875}, "sites": [["Ca", "2c", "1/3", "2/3", 0.25], ["Mg", "2d", "2/3", "1/3", 0.25], ["Mn", "2b", 0, 0, 0], ["F", "12i", 0.0364, 0.3509, 0.6285]], "relaxed_in": "r²SCAN+U (U = 1.7 eV on Mn)", "starting_structure": "a calculated one from the Alexandria database"}, "values": {"refractive_index_at_long_wavelengths": 1.45, "electronic_permittivity": 2.09, "refractive_index_at_589_nm": 1.45, "refractive_index_at_589_nm_by_polarisation": {"across c": 1.46, "along c": 1.44}, "birefringence_at_long_wavelengths": 0.025, "birefringence_at_589_nm": 0.026, "abbe_number": 92, "onset_of_direct_absorption_at_1_per_μm_eV": 7.5, "onset_above_band_gap_eV": 1.43, "onset_of_direct_absorption_at_10_per_μm_eV": 8.82, "direct_absorption_at_589_nm_per_μm": 0, "efficiency_of_an_ideal_solar_cell_0.5_μm_thick_by_direct_absorption_percent": 0.0}, "ground_state": {"method": "r²SCAN+U", "program": "dft", "energy_above_hull_meV_per_atom": 75, "magnetic_order": "antiferromagnetic", "kind_of_order_is_decided_in_this_method": false}, "notes_on_the_results": {"notes": ["Every transition is moved up by 1.13 eV, which makes the least direct gap 6.08 eV, as in HSE06. That is also its band gap, to within 0.02 eV.", "The transition across r²SCAN+U's least direct gap, at Γ, is forbidden or nearly so: its Kane energy 2|p|²/m is under 0.01 eV. The first transition at that point whose mean Kane energy is 1 eV or more lies 2.28 eV higher.", "Direct absorption that is under 1 per μm, but can still matter in a thick piece, begins at the least direct gap of 6.08 eV.", "Some polarisation reaches 1 per μm at 7.25 eV, and each has done so by 7.47 eV. But they don't all reach it at once until 7.86 eV. By axis, it is first reached at 7.46 eV across c and 7.25 eV along c.", "Up to 13 eV, the mean ε₂, smoothed by 0.1 eV, has a peak of 1.9 at 11.6 eV.", "The remaining notes are on the crystal's structure and ground state.", "The magnetic order is undecided, since the lowest states are too close to rank with confidence.", "The gap depends on the order: in r²SCAN+U and on the same k-points, another state, with a net moment of 5.0 μB per formula unit, has a gap that is 0.34 eV narrower."]}, "run_times": {"this_property": ["HSE06 single point (18 atoms, 24 k-points, spin-polarised): 23 s on 16 vCPUs (AMD EPYC).", "r²SCAN+U single point with independent-particle optics, 2 runs (18 atoms, 245 k-points, spin-polarised): 36 s (1 k-point for the optics, 53 empty bands) and 6.5 min (72 empty bands, k·p interpolation between the k-points) on 16 vCPUs (AMD EPYC).", "Together these used 2.0 vCPU-hours."]}}